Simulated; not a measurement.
{"formula": "Ba2P2S6", "space_group": "P2_1/c", "property": "point defect", "of": {"defect": "F on S's site", "site": ["S", "4e", 0.1369, 0.2054, 0.9622]}, "method": {"name": "HSE06 supercell at one k-point, with the atoms held where r²SCAN+rVV10 left them after a search in PBEsol, and corrected for its size", "program": "VASP 6.6.1, with our DFT code for the band gap and the permittivities, and pydefect 0.10.1 for the correction", "known_error": "Twenty donors' levels were 0.13 eV from measured ones on average, but the eight deeper than 0.1 eV were 0.3 off and the worst 1.2."}, "notes": ["Charges from +1 to −1 were calculated, in a supercell of 60 atoms whose images lie 10.1 Å apart. There, at one mean-value k-point, away from Γ, VASP relaxed 13 defect structures with PBEsol, and then, with r²SCAN+rVV10, the best at each charge that the defect held. A relaxation stops, often at its first step in the second functional, once it is predicted to gain under 4 meV more in the first or 8 meV in the second, and that gain is counted. One that runs out of steps may have up to 50 meV left. The size correction (after Kumagai and Oba) uses a static permittivity of 8.2 to 9.1 by axis. Of three sites it is on the one that is lowest at a charge of +1, by 0.02 and 0.05 eV in PBEsol. Its other charges were started only there, and on another site its levels may differ.", "Only the nearest neighbours are listed, so longer bonds may be left out.", "The remaining notes are on the crystal's structure and ground state.", "The gap in r²SCAN+rVV10 is typically 20 to 30% too narrow, by our tests."], "caution": "Some of these results are doubtful; see the notes after them.", "structure": {"cell": {"a": 6.738, "b": 7.568, "c": 11.951, "beta": 123.17}, "sites": [["Ba", "4e", 0.2103, 0.0932, 0.2497], ["P", "4e", 0.1067, 0.6154, 0.061], ["S", "4e", 0.1369, 0.2054, 0.9622], ["S", "4e", 0.283, 0.7023, 0.9784], ["S", "4e", 0.3136, 0.5265, 0.2508]], "relaxed_in": "r²SCAN+rVV10", "starting_structure": "a measured one from the Crystallography Open Database"}, "values": {"host_band_gap_eV": 4.3, "stable_charges": [1, -1], "transition_levels": [{"charges": "+1/-1", "above_valence_band_eV": 2.14, "below_conduction_band_eV": 2.15}]}, "ground_state": {"method": "r²SCAN+rVV10", "program": "our DFT code", "energy_above_hull_meV_per_atom": 0, "magnetic_order": "none"}, "notes_on_the_results": {"notes": ["VASP then ran HSE06 on four of the defect's structures and on the perfect cell, with the atoms held. Those are the states that were stable in r²SCAN or might become so, and the hybrid hasn't tested any other charge. The valence-band top is the perfect cell's highest level, moved by r²SCAN's step from its k-point to the true top, and the gap of 4.3 eV is HSE06's by our DFT code.", "As the Fermi level rises through the gap, the defect's charge goes from +1 to −1. (+1/−1) lies 2.14 eV above the valence-band top and 2.15 eV below the conduction-band bottom. It takes more than one electron at once (negative U), and there the charge 0 lies 0.38 eV higher.", "Counting from the valence-band top, the study from r²SCAN+rVV10's energies, in the same gap, has (+1/−1) at 2.11 eV.", "At a charge of +1, it has 1 P at 1.67 Å, where S had 1 P at 2.03 Å, and lies 0.6 Å off the site. At a charge of −1, it has 2 Ba at 2.44 to 2.47 Å, 1 P at 2.76 Å and 1 S at 2.91 Å, where S had 1 P at 2.03 Å, and lies 1.2 Å off the site.", "HSE06 often makes so wide a gap too narrow, by a few tenths of an eV or, in the widest, by over 2 eV, so levels may lie further from one edge or both than is given, and one just inside the true gap may be missed."]}, "run_times": {"this_property": ["Our DFT code, r²SCAN single point (20 atoms, 24 k-points): 14 s on 4 vCPUs (AMD EPYC).", "Our DFT code, r²SCAN single point (20 atoms, 72 k-points): 11 s on 16 vCPUs (AMD EPYC).", "Our DFT code, r²SCAN single point with band energies, 2 runs (20 atoms, 24 k-points): 9 s (bands at 31 k-points) and 14 s (bands at 52 k-points) on 16 vCPUs (AMD EPYC).", "Our DFT code, r²SCAN single point with band energies (20 atoms, 36 k-points, bands at 4 k-points): 16 s on 4 vCPUs (AMD EPYC).", "Our DFT code, HSE06 single point with band energies (20 atoms, 12 k-points, bands at 5 k-points): 3.0 min on 16 vCPUs (AMD EPYC).", "Our DFT code, r²SCAN DFPT Γ-point phonons, permittivity and Born charges with their ground state (20 atoms, 24 k-points, further k-points of its own for the field's response): 62 s on 16 vCPUs (AMD EPYC).", "pydefect, finite-size charge corrections, 40 runs: 2 to 4 s each on 4 vCPUs, summing to 1.8 min.", "Its runs, timed or not, include those on the perfect crystal, and the semilocal search for the defect's structures."]}}